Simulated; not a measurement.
{"formula": "SrMg3TiN4", "space_group": "I4_1/a", "property": "point defect", "of": {"defect": "Ti on Mg's site", "site": ["Mg", "16f", 0.0237, 0.4078, 0.0626]}, "method": {"name": "r²SCAN supercell at one k-point, searched from several starting structures in PBEsol, corrected for its size, and set against HSE06's band edges", "program": "VASP 6.6.1, with our DFT code for the band edges and the permittivity, and pydefect 0.10.1 for the correction"}, "notes": ["Each charge's spin was chosen at a k-point that splits degenerate levels, and in PBEsol unless another came close there, so a higher one may be the true one. Only the nearest neighbours are listed, so longer bonds may be left out. HSE06 often makes so wide a gap too narrow, by a few tenths of an eV or, in the widest, by over 2 eV, so levels may lie further from one edge or both than is given, and one just inside the true gap may be missed. The edges' error also passes into the formation energies of charged states, and of those with a shallow or localised carrier.", "The remaining notes are on the crystal's structure and ground state.", "The gap in r²SCAN is typically 20 to 30% too narrow, by our tests."], "caution": "Some of these results are doubtful; see the notes after them.", "values": {"host_band_gap_eV": 3.59, "stable_charges": [2, 1], "further_charges_may_be_stable": true, "transition_levels": [{"charges": "+2/+1", "above_valence_band_eV": null, "below_conduction_band_eV": null}], "formation_energy_with_fermi_level_at_valence_band_top_eV": {"+2": -3.87, "+1": null}, "formation_energy_with_fermi_level_in_mid_gap_eV": -0.27, "growth_for_these_energies": {"favours_the_defect": "most", "chemical_potentials_from_elements_at_0_K_eV": {"Ti": -1.56, "Mg": -0.08}, "in_equilibrium_with": ["solid SrTiN₂ from the Materials Project", "solid SrMg₂ from the Materials Project", "solid MgTi₅N₆ from Alexandria"]}, "opposite_growth": {"chemical_potentials_from_elements_at_0_K_eV": {"Ti": -4.12, "Mg": -0.85}, "in_equilibrium_with": ["N₂ gas at 1000 K and 1 bar", "solid Mg₃N₂ from the Materials Project", "solid SrMg₂N₂ from the Materials Project"], "adds_to_formation_energy_eV": 1.8}, "unpaired_electrons": {"+2": 0, "+1": 1}}, "structure": {"origin_choice": 2, "cell": {"a": 11.845, "c": 13.731}, "sites": [["Sr", "16f", 0.2446, 0.0042, 0.3155], ["Mg", "16f", 0.0158, 0.4021, 0.8177], ["Mg", "16f", 0.023, 0.4083, 0.5596], ["Mg", "16f", 0.0237, 0.4078, 0.0626], ["Ti", "16f", 0.0273, 0.4205, 0.31], ["N", "16f", 0.0631, 0.0862, 0.4276], ["N", "16f", 0.0657, 0.0787, 0.1943], ["N", "16f", 0.0758, 0.0759, 0.6864], ["N", "16f", 0.0848, 0.0837, 0.9422]], "relaxed_in": "r²SCAN", "starting_structure": "a guess, made by putting other elements into another crystal's structure, and relaxing or resizing it with learned potentials"}, "ground_state": {"method": "r²SCAN", "program": "our DFT code", "energy_above_hull_meV_per_atom": 0, "magnetic_order": "none"}, "notes_on_the_results": {"notes": ["Charges from +2 to −4 were calculated, in a supercell of 72 atoms whose images lie 10.8 Å apart. There, at one mean-value k-point, away from Γ, VASP relaxed 33 defect structures with PBEsol, and then, with r²SCAN, the best at each charge that the defect held. A relaxation stops, often at its first step in the second functional, once it is predicted to gain under 4 meV more in the first or 8 meV in the second, and that gain is counted. One that runs out of steps may have up to 50 meV left. The size correction (after Kumagai and Oba) uses a static permittivity of 15 to 22 by axis. Of three sites it is on the one that is lowest at a charge of +2, by 0.23 and 0.31 eV in PBEsol. Its other charges were started only there, and on another site its levels may differ.", "Aligned by the mean electrostatic potential, HSE06's valence-band top lies 0.51 eV below r²SCAN's, and its conduction-band bottom 0.03 eV above r²SCAN's, whose gap is 3.06 eV with the supercell's settings. Unless it is said below, a deep level stays put while those edges move, so its depth changes by that edge's shift.", "The charges' crossing (+2/−1) lies 3.07 eV above the valence-band top.", "At a charge of +2, it has 4 N at 1.94 to 1.97 Å, where Mg had 4 N at 2.06 to 2.21 Å. At a charge of −1, with one unpaired electron and 68% of the atoms' spin on one Ti, it has 4 N at 2.00 to 2.31 Å, where Mg had 4 N at 2.06 to 2.21 Å. At a charge of +1 the defect has the localised electron. 73% of its orbital is on one Ti. The Ti's 4 bonds to N, of 1.94 to 1.97 Å, lengthen by between 0.01 and 0.12 Å.", "The following capture's numbers are only for information, and aren't settled, since the energy of one of its two charges isn't. At a charge of +1 the defect can capture a hole from the valence-band top, which frees 2.46 eV. The atoms then move, by 1.3 amu^½ Å in mass-weighted distance, and give 0.63 eV to phonons, so the emission peaks at 1.83 eV. Of that relaxation, 0.23 eV is the correction for the cell's size, mostly for the ions' polarisation beyond it. The motion and its forces are only those within the cell. By the forces that set off that motion, the phonons' mean energy is 75 meV, and so the Huang–Rhys factor is 8.4. That makes the band 0.51 eV wide at half its height in the cold, and 0.54 eV at 300 K. The two states' parabolas cross 1.3 eV up, which is the classical barrier to capture without light. Any error in HSE06's gap passes into these energies.", "Where Ti has a partly filled d or f shell, its levels are less sure, since r²SCAN misplaces such a shell. The spin isn't settled, since with three unpaired electrons the charge of −1 lies only about 0.08 eV higher than with one.", "At a charge of +1 the electron settles deeply on Ti, whose empty d levels r²SCAN may put far too low, so that charge's energy and levels aren't settled. Whether a charge more negative than +1 is stable isn't known, since that turns on an energy that this method can't give.", "These numbers aren't settled, and are only for information. With the Fermi level at the valence-band top, the formation energy came out at −1.41 eV at a charge of +1, 2.05 eV at 0, 5.34 eV at −1, 9.10 eV at −2, 12.69 eV at −3 and 16.65 eV at −4. A localised carrier's energy is from an orbital of the distorted cell without it, and moves with its band edge from r²SCAN to HSE06. Counted from the valence-band top, the runs put the level (+2/+1) at 2.46 eV and the level (+1/−1) at 3.37 eV.", "N₂ is taken as no richer than at 1000 K and 1 bar, and all else is at 0 K. With the Fermi level less than 1.93 eV above the valence-band top its energy is below zero, so it would form until it had pushed the Fermi level back."], "on_the_method": {"known_error": "This sort of defect wasn't checked systematically, but donors' levels deeper than 0.1 eV were 0.4 eV from measured ones on average, and anion vacancies' 0.6 eV; formation energies were 0.5 eV off for Schottky and Frenkel pairs, nearly all in halides, and a like calculation of neutral oxygen vacancies was 0.8 eV off."}}, "run_times": {"this_property": ["Our DFT code, r²SCAN single point (72 atoms, 16 k-points): 14 s on 16 vCPUs (Intel Xeon).", "Our DFT code, HSE06 single point with band energies (72 atoms, 2×2×2 k-mesh, bands at 2 k-points): 4.5 min on 32 vCPUs (Intel Xeon).", "Our DFT code, r²SCAN single point with band energies (72 atoms, 3×3×3 k-mesh, bands at 4 k-points): 13 s on 16 vCPUs (AMD EPYC).", "Our DFT code, r²SCAN DFPT Γ-point phonons, permittivity and Born charges with their ground state (72 atoms, 16 k-points, further k-points of its own for the field's response): 10 min on 16 vCPUs (Intel Xeon).", "pydefect, finite-size charge corrections, 44 runs: 2 to 3 s each on 4 vCPUs (Intel Xeon), summing to 92 s.", "Its runs, timed or not, include those on the perfect crystal, and any on an element, but not those behind its hull of competing phases."]}}